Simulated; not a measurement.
{"fragment": "SiHN(C(CH3)(NCH(CH3)2))(CH(CH3)2)", "formula": "SiC8H18N2", "face": "CoSi₂(111)", "about": "Part of a network of reactions for the thermal atomic layer deposition of CoSi2 on itself. The slab was cut from the crystal at rev-vdW-DF2's lattice (a = 5.349 Å), and is 10.7 Å thick, with its lowest 50% of atoms held and Si outermost. In rev-vdW-DF2 it had the lowest surface energy of 18 endings of 9 low-index faces that aren't polar, each in its smallest cell, at chemical potentials midway between those of the film's equilibria with its two neighbouring solids. In rev-vdW-DF2's tests of this slab with Cl, CO and an adatom, a finer k-mesh than the energies' moved an energy of adsorption by up to 0.02 eV (1.6%), a wider cell (where the site was the same) by 0.01 eV (1.2%), and more held layers by 0.09 eV (7.5%), where the percentages are of those energies' mean size.", "method": "Plane-wave PAW DFT. rev-vdW-DF2 made the structures and vibrations, from starts that learned potentials proposed, and r²SCAN+rVV10, optB88-vdW and RPBE are single points on those structures. optB88-vdW is close kin to rev-vdW-DF2, so their agreement shows little, and RPBE has no dispersion, so it binds large fragments too weakly. A star marks what is adsorbed. Each fragment is alone in its cell on a clean face, where a film that grows is crowded and rough. Energies are electronic, with no zero-point energy unless they say so. The slab is Co48Si96, with its lowest 72 atoms held, in a cell of 1.49 nm² by 30 Å, with a dipole correction. Its k-mesh is 2×2 shifted for structures and 3×3 shifted for energies, which are extrapolated from a Gaussian smearing of 0.2 eV. Each energy had a search for lower electronic states. rev-vdW-DF2's also tested for a magnet, and the other methods have spin only where it found one. Free molecules and solids were relaxed in rev-vdW-DF2 too, in cells and meshes of their own, and each method has one cutoff for them and the slab. Atoms count as bonded within 1.22 times the sum of their covalent radii plus 0.1 Å, and hollows of different stacking aren't told apart. Wavenumbers are with the slab held still, so by the reduced mass the stretch of a bond to one of its atoms is too low, by up to about half where that atom is much the lighter.", "search": "The learned potential PET-MAD relaxed 112 starts, which were made by docking it at random sites. It then tried 96 changes to the lowest. Another learned potential relaxed 144 more starts. DFT relaxed 4 of the proposed structures.", "known_errors": ["Against 9 binding energies of H, O and small molecules on Ru, Rh and Ir, derived from measurements, the mean absolute error was 0.33 eV (29% of the mean size) in rev-vdW-DF2, 0.49 (43%) in r²SCAN+rVV10, 0.33 (29%) in optB88-vdW and 0.29 (25%) in RPBE. In rev-vdW-DF2, all of them were too strong. RPBE's error is mostly that of NH₃ and two alkanes, which it binds too weakly or not at all. In rev-vdW-DF2, 7 differences between them of over 0.2 eV (0.61 on average) were 25% off, and 100% had the right sign. So rev-vdW-DF2 missed our pass mark (0.2 eV and 25%, with differences under 50% off and 85% right in sign). Trends between faces are barely tested. No measured case had a halogen, a precursor or a large ligand, or was on Mo or a compound.", "A random 75 early fragments were searched again, about three times as hard and from another seed. In rev-vdW-DF2 that found a state over 0.1 eV lower (3% of a mean formation energy) in 6 of them, by at most 0.8 eV. The larger ones among them had had about 50 to 65 starts on PET-MAD, where later ones have 112."], "first_starts_that_became_something_else_on_PET-MAD": {"[CH3][CH]([CH3])[N]1[SiH]2[N]([CH]([CH3])[CH3])[C]12[CH3]*": 19, "SiN(C(CH3)(NCH(CH3)2))(CH(CH3)2)* + H*": 4, "iPr-amd* + SiH*": 2, "CH3CH(CH3)NCCH3* + SiHNCH(CH3)2*": 2, "others": 3}, "formation_energy_eV": {"reaction": "8 CH4(g) + 2 NH3(g) + SiH4(g) → SiHN(C(CH3)(NCH(CH3)2))(CH(CH3)2)* + 12 H2(g)", "rev-vdW-DF2": 4.66, "r²SCAN+rVV10": 5.3, "optB88-vdW": 4.57, "RPBE": 8.09, "range": "3.52 eV, 62% of their mean size (0.73 eV without RPBE)", "signs": "agree"}, "in_rev-vdW-DF2": {"bonded": "N to 1 Si; Si to 1 Co and 2 Si", "bonds_to_the_slab_Å": {"N6–Si(s)": [1.93], "Si18–Co(s)": [2.21], "Si18–Si(s)": [2.31, 2.84]}, "own_bonds_Å": {"C1–C5": 1.5, "C5–N6": 1.34, "N6–C7": 1.49, "C7–C9": 1.53, "C7–C13": 1.53, "C5–N17": 1.34, "N17–Si18": 1.84, "Si18–H19": 1.5, "N17–C20": 1.5, "C20–C22": 1.53, "C20–C26": 1.53}, "bader_charge_e": -0.1, "bader_charges_e": {"C1": 0.02, "C5": 1.02, "N6": -1.35, "C7": 0.3, "C9": 0.01, "C13": 0.02, "N17": -1.4, "Si18": 1.39, "C20": 0.31, "C22": 0.02, "C26": 0.01}, "work_function_eV": {"clean": 5.15, "with_it": 3.81}, "d_band_centre_of_the_bonded_atoms_when_clean_eV": -1.25, "largest_move_of_a_slab_atom_Å": 0.31, "poses_and_their_eV_above_it_on_the_structures_mesh": [["N to 1 Si; Si to 1 Co and 2 Si", 0.0], ["N to 1 Si; Si to 1 Co and 1 Si", 0.06], ["N to 1 Si; Si to 1 Co and 1 Si", 0.1]], "structure_Å": "C1 0.00 0.00 4.27; H2 -0.64 0.71 4.81; H3 0.96 0.51 4.06; H4 0.19 -0.85 4.92; C5 -0.65 -0.42 2.98; N6 -1.29 0.46 2.20; C7 -1.87 1.72 2.74; H8 -2.35 2.16 1.85; C9 -0.87 2.78 3.23; H10 -0.56 2.65 4.27; H11 -1.34 3.77 3.15; H12 0.03 2.80 2.59; C13 -3.01 1.44 3.72; H14 -2.68 0.96 4.65; H15 -3.51 2.38 3.98; H16 -3.76 0.78 3.25; N17 -0.59 -1.69 2.56; Si18 -2.03 -2.24 1.56; H19 -3.04 -2.53 2.63; C20 0.30 -2.75 3.12; H21 0.37 -3.46 2.28; C22 -0.34 -3.50 4.29; H23 0.30 -4.34 4.58; H24 -0.48 -2.85 5.17; H25 -1.32 -3.91 4.00; C26 1.74 -2.31 3.41; H27 2.09 -1.56 2.69; H28 2.40 -3.19 3.30; H29 1.88 -1.92 4.42; Si(s) -1.37 0.21 0.29; Co(s) -2.45 -1.68 -0.54; Si(s) -1.34 -3.80 0.01"}, "run_times": ["a search for a fragment's poses with the learned potential PET-MAD (173 atoms): 1,988 s on 16 vCPUs (Intel Xeon).", "relaxations with a learned potential, and not DFT (173 atoms): 40 s on one shared H100.", "rev-vdW-DF2 relaxation of a slab, 5 runs (144 to 173 atoms): 66 to 1,572 s each on 16 vCPUs (AMD EPYC, Intel Xeon).", "rev-vdW-DF2 single point on a slab, with a search for lower electronic states, 4 runs (144 to 173 atoms): 41 to 3,061 s each on 16 vCPUs (AMD EPYC, Intel Xeon).", "r²SCAN+rVV10 single point on a slab, with a search for lower electronic states, 2 runs (144 to 173 atoms): 256 to 368 s each on 16 vCPUs (AMD EPYC).", "optB88-vdW single point on a slab, with a search for lower electronic states, 2 runs (144 to 173 atoms): 76 to 123 s each on 16 vCPUs (AMD EPYC).", "RPBE single point on a slab, with a search for lower electronic states, 2 runs (144 to 173 atoms): 65 to 207 s each on 16 vCPUs (AMD EPYC, Intel Xeon).", "rev-vdW-DF2 force constants of an adsorbate by finite differences in the DFT code, 5 runs (173 atoms): 853 to 1,799 s each on 16 vCPUs (AMD EPYC, Intel Xeon)."]}